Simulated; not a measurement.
{"formula": "Sc2Zn2In", "space_group": "Cmmm", "property": "Bader charges", "method": {"name": "r²SCAN, with Bader's analysis of the density", "program": "our DFT code", "known_error": "In our tests on over 100 crystals, our DFT code's and VASP's mean charges of an element differed by 0.01 e in the median, and by about 0.3 e at most, in perchlorates, where our DFT code's match a calculation with all the electrons."}, "notes": ["A Bader charge is not an oxidation state: in a salt it's usually smaller, and in an alloy it also counts how the atoms share the space.", "Our own script averages the atoms' charges, and gives any maximum of the density on a bond between two like atoms of a non-metal or metalloid to those atoms.", "Electrons between the atoms, as in an electride, count as an atom's unless the density has a maximum there."], "caution": "The crystal's structure or ground state is in some doubt; see the notes after the results.", "structure": {"cell": {"a": 4.289, "b": 13.62, "c": 3.288}, "sites": [["Sc", "4i", 0, 0.1223, 0], ["Zn", "4j", 0, 0.2962, 0.5], ["In", "2c", 0.5, 0, 0.5]], "relaxed_in": "r²SCAN", "starting_structure": "a calculated one from the Alexandria database"}, "values": {"mean_charges_e": {"Sc": 1.44, "Zn": -0.87, "In": -1.14}, "mean_basin_volumes_Å3": {"Sc": 12.7, "Zn": 20.3, "In": 30.2}}, "ground_state": {"method": "r²SCAN", "program": "our DFT code", "energy_above_hull_meV_per_atom": 13, "magnetic_order": "none"}, "notes_on_the_results": {"notes": ["The remaining notes are on the crystal's structure and ground state.", "Learned potentials relaxed some other structures of this formula and put them higher, and DFT didn't calculate them, so one may still be lower."]}, "run_times": {"this_property": ["Our DFT code, r²SCAN single point with Bader charges (5 atoms, 936 k-points): 14 s on 4 vCPUs (AMD EPYC)."]}}